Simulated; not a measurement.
{"formula": "K2Pb(OH)6", "space_group": "R-3", "property": "point defect", "of": {"defect": "Pb on K's site"}, "method": {"name": "HSE06 supercell at one k-point, with the atoms held where r²SCAN left them after a search in PBEsol, and corrected for its size", "program": "VASP 6.6.1, with our DFT code for the band gap and the permittivities, and pydefect 0.10.1 for the correction"}, "notes": ["Charges from +3 to +1 were calculated, in a supercell of 105 atoms whose images lie 11.0 Å apart. There, at one mean-value k-point, away from Γ, VASP relaxed eleven defect structures with PBEsol, and then, with r²SCAN, the best at each charge that the defect held. A relaxation stops, often at its first step in the second functional, once it is predicted to gain under 4 meV more in the first or 8 meV in the second, and that gain is counted. One that runs out of steps may have up to 50 meV left. The size correction (after Kumagai and Oba) uses a static permittivity of 7.0 to 7.9 by axis.", "VASP then ran HSE06 on three of the defect's structures and on the perfect cell, with the atoms held. Those are the states that were stable in r²SCAN or might become so, and the hybrid hasn't tested any other charge. The valence-band top is the perfect cell's highest level, moved by r²SCAN's step from its k-point to the true top, and the gap of 3.8 eV is HSE06's by our DFT code. These values leave out spin–orbit coupling, which hardly changes the ground state's gap.", "Only the nearest neighbours are listed, so longer bonds may be left out.", "In such a compound of Pb, HSE06's gap may be too wide as well as too narrow, and the levels' depths err with it.", "The remaining notes are on the crystal's structure and ground state.", "The gap in r²SCAN is typically 20 to 30% too narrow, by our tests."], "caution": "Some of these results are doubtful; see the notes after them.", "values": {"host_band_gap_eV": 3.79, "stable_charges": null, "transition_levels": [{"charges": "+3/+1", "above_valence_band_eV": null, "below_conduction_band_eV": null}, {"charges": "+1/0", "above_valence_band_eV": null, "below_conduction_band_eV": null}]}, "structure": {"cell": {"a": 6.641, "c": 12.839}, "sites": [["K", "6c", 0, 0, 0.2875], ["Pb", "3a", 0, 0, 0], ["O", "18f", 0.0293, 0.4472, 0.762], ["H", "18f", 0.0018, 0.449, 0.1953]], "relaxed_in": "r²SCAN", "starting_structure": "a calculated one from the Materials Project"}, "ground_state": {"method": "r²SCAN", "program": "our DFT code", "energy_above_hull_meV_per_atom": 0, "magnetic_order": "none"}, "notes_on_the_results": {"notes": ["The study in r²SCAN has these doubts. At a charge of +3, but for the move of the valence-band top to HSE06's, holes are bound hardly more deeply than in the perfect crystal, if at all, and may lie on the host. So that charge isn't counted. Whether a charge more positive than +1 is stable isn't known, since that turns on an energy that this method can't give. No charge more negative than +1 was calculated. The defect may rearrange again to take more carriers, so which of those are stable isn't known. The hybrid ran only on its structures, so a level beside a charge of +3 and 0 isn't settled here either.", "As the Fermi level rises through the gap, the defect's charge seems to go from +3 to +1, then 0. (+3/+1) isn't settled, and came out 0.66 eV above the valence-band top and 3.13 eV below the conduction-band bottom. It takes more than one electron at once (negative U), and there the charge +2 lies 0.44 eV higher. (+1/0) isn't settled: at a charge of 0, its electron might trap itself in so polar a crystal, and no distortion that would trap it was calculated. It isn't known whether the defect can turn negative.", "Counting from the valence-band top, the study from r²SCAN's energies, in the same gap, has (+3/+1) at 0.59 eV; (+1/0) not settled. Not all of that study's levels are settled.", "At a charge of +3, it has 6 O at 2.19 to 2.26 Å, 12 H at 2.59 to 3.67 Å and 1 Pb at 3.26 Å, where K had 12 H at 2.74 to 3.65 Å, 9 O at 2.80 to 3.06 Å and 1 Pb at 3.69 Å (of which 3 O are now 3.33 Å away), and 6 O atoms have moved 0.7 to 0.9 Å towards the defect's site. At a charge of +1, it has 8 O at 2.38 to 3.26 Å and 12 H at 2.81 to 3.42 Å, where K had 12 H at 2.74 to 3.65 Å, 9 O at 2.80 to 3.06 Å and 1 Pb at 3.69 Å (of which 1 Pb is now 3.93 Å away and 1 O is now 3.26 Å away), and lies 0.3 Å off the site."], "on_the_method": {"known_error": "This sort of defect wasn't checked systematically, but donors' levels deeper than 0.1 eV were 0.3 eV from measured ones on average, and anion vacancies' 0.5 eV."}}, "run_times": {"this_property": ["Our DFT code, r²SCAN single point (15 atoms, 4×4×4 k-mesh): 5 s on 4 vCPUs (Intel Xeon).", "Our DFT code, HSE06 single point (15 atoms, 4×4×4 k-mesh): 23 s on 16 vCPUs (Intel Xeon).", "Our DFT code, r²SCAN single point with band energies (15 atoms, 5×5×5 k-mesh, bands at 4 k-points): 9 s on 4 vCPUs (Intel Xeon).", "Our DFT code, r²SCAN DFPT Γ-point phonons, permittivity and Born charges with their ground state (15 atoms, 80 k-points, further k-points of its own for the field's response): 22 s on 16 vCPUs (AMD EPYC).", "pydefect, finite-size charge corrections, 20 runs: 2 to 4 s each on 4 vCPUs, summing to 53 s.", "Its runs, timed or not, include those on the perfect crystal, and the semilocal search for the defect's structures."]}}